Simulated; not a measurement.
{"series": "CH3NCH* → CH3N* + CH*, on the clean faces of conductors", "what_changes": "the face", "about": "These values are gathered from the members' own records, and the series may have further members that aren't given here. A pair of members is compared in the methods that have both. The methods disagree on it if two put it in opposite orders, each by more than any stated margin, and it's otherwise too close to tell if one is within that margin. Signs are counted likewise. A percentage is null where the mean size is within the margin. Agreement between methods doesn't show that they're right.", "quantities": [{"quantity": "the reaction's energy, in eV", "methods_and_checks": ["Plane-wave PAW DFT. rev-vdW-DF2 made the structures and vibrations, from starts that learned potentials proposed, and r²SCAN+rVV10, optB88-vdW and RPBE are single points on those structures. optB88-vdW is close kin to rev-vdW-DF2, so their agreement shows little, and RPBE has no dispersion, so it binds large fragments too weakly. A star marks what is adsorbed. Each fragment is alone in its cell on a clean face, where a film that grows is crowded and rough. Energies are electronic, with no zero-point energy unless they say so. Against 9 binding energies of H, O and small molecules on Ru, Rh and Ir, derived from measurements, the mean absolute error was 0.33 eV (29% of the mean size) in rev-vdW-DF2, 0.49 (43%) in r²SCAN+rVV10, 0.33 (29%) in optB88-vdW and 0.29 (25%) in RPBE. In rev-vdW-DF2, all of them were too strong. RPBE's error is mostly that of NH₃ and two alkanes, which it binds too weakly or not at all. In rev-vdW-DF2, 7 differences between them of over 0.2 eV (0.61 on average) were 25% off, and 100% had the right sign. So rev-vdW-DF2 missed our pass mark (0.2 eV and 25%, with differences under 50% off and 85% right in sign). Trends between faces are barely tested. No measured case had a halogen, a precursor or a large ligand, or was on Mo or a compound."], "members": [{"member": "Al₃Sc(111)", "rev-vdW-DF2": -0.6, "r²SCAN+rVV10": -0.79, "optB88-vdW": -0.72, "RPBE": -0.42}, {"member": "Al₃Ta(110)", "rev-vdW-DF2": -0.66, "r²SCAN+rVV10": -0.68, "optB88-vdW": -0.72, "RPBE": -0.22}, {"member": "Al₃Ti(110)", "rev-vdW-DF2": -0.99, "r²SCAN+rVV10": -1.11, "optB88-vdW": -1.06, "RPBE": -0.87}, {"member": "C49-TiSi₂(021)", "rev-vdW-DF2": -1.06, "r²SCAN+rVV10": -1.17, "optB88-vdW": -1.07, "RPBE": -0.83}, {"member": "C54-TiSi₂(111)", "rev-vdW-DF2": -0.4, "r²SCAN+rVV10": -0.42, "optB88-vdW": -0.39, "RPBE": -0.29}, {"member": "C54-TiSi₂(131)", "rev-vdW-DF2": -0.86, "r²SCAN+rVV10": -1.05, "optB88-vdW": -0.98, "RPBE": -0.83}, {"member": "Co(0001)", "rev-vdW-DF2": -0.42, "r²SCAN+rVV10": -0.02, "optB88-vdW": -0.42, "RPBE": -0.27}, {"member": "CoAl(110)", "rev-vdW-DF2": -0.17, "r²SCAN+rVV10": -0.2, "optB88-vdW": -0.18, "RPBE": -0.12}, {"member": "CoSi₂(110)", "rev-vdW-DF2": -0.47, "r²SCAN+rVV10": -0.7, "optB88-vdW": -0.44, "RPBE": -0.46}, {"member": "CoSi₂(111)", "rev-vdW-DF2": 1.09, "r²SCAN+rVV10": 1.06, "optB88-vdW": 1.1, "RPBE": 1.26}, {"member": "D0₂₃-ZrAl₃(110)", "rev-vdW-DF2": -0.7, "r²SCAN+rVV10": -0.85, "optB88-vdW": -0.78, "RPBE": -0.3}, {"member": "HfSi(210)", "rev-vdW-DF2": -0.93, "r²SCAN+rVV10": -1.05, "optB88-vdW": -0.97, "RPBE": -0.9}, {"member": "Mo(110)", "rev-vdW-DF2": -1.0, "r²SCAN+rVV10": -1.09, "optB88-vdW": -1.04, "RPBE": -1.05}, {"member": "Mo₃Si(110)", "rev-vdW-DF2": -0.22, "r²SCAN+rVV10": -0.17, "optB88-vdW": -0.24, "RPBE": -0.2}, {"member": "NbSi₂(10-12)", "rev-vdW-DF2": -1.03, "r²SCAN+rVV10": -1.2, "optB88-vdW": -1.1, "RPBE": -0.94}, {"member": "NiAl(100)", "rev-vdW-DF2": 0.0, "r²SCAN+rVV10": 0.03, "optB88-vdW": -0.13, "RPBE": -0.12}, {"member": "NiAl(110)", "rev-vdW-DF2": -0.16, "r²SCAN+rVV10": -0.17, "optB88-vdW": -0.26, "RPBE": -0.15}, {"member": "Ni₂Al₃(10-11)", "rev-vdW-DF2": -1.11, "r²SCAN+rVV10": -1.31, "optB88-vdW": -1.15, "RPBE": -1.17}, {"member": "RhAl(110)", "rev-vdW-DF2": 0.51, "r²SCAN+rVV10": 0.46, "optB88-vdW": 0.37, "RPBE": 0.61}, {"member": "RuAl(100)", "rev-vdW-DF2": 0.66, "r²SCAN+rVV10": 0.66, "optB88-vdW": 0.68, "RPBE": 0.9}, {"member": "TiN(100)", "rev-vdW-DF2": 1.22, "r²SCAN+rVV10": 1.1, "optB88-vdW": 1.21, "RPBE": 1.14}, {"member": "TiSi(210)", "rev-vdW-DF2": -0.82, "r²SCAN+rVV10": -0.94, "optB88-vdW": -0.85, "RPBE": -0.77}, {"member": "Ti₅Si₃(0001)", "note": "CH3NCH* has no spin in r²SCAN+rVV10, which would make the slab a stronger magnet. Its energy includes rev-vdW-DF2's change with spin less the clean slab's, of -0.01 eV. CH3NCH* had the program's warning on its electronic state: unconfirmed state. CH3N* has no spin in r²SCAN+rVV10, which would make the slab a stronger magnet. Its energy includes rev-vdW-DF2's change with spin less the clean slab's, of -0.02 eV. CH3N* had the program's warning on its electronic state: unconfirmed state. CH* has no spin in r²SCAN+rVV10, which would make the slab a stronger magnet. Its energy includes rev-vdW-DF2's change with spin less the clean slab's, of -0.02 eV. CH* had the program's warning on its electronic state: unconfirmed state.", "rev-vdW-DF2": -1.08, "r²SCAN+rVV10": -1.23, "optB88-vdW": -1.12, "RPBE": -1.05}, {"member": "W(110)", "rev-vdW-DF2": -1.26, "r²SCAN+rVV10": -1.36, "optB88-vdW": -1.29, "RPBE": -1.3}, {"member": "ZrSi₂(021)", "rev-vdW-DF2": -1.04, "r²SCAN+rVV10": -1.12, "optB88-vdW": -1.05, "RPBE": -0.81}, {"member": "hexagonal MoSi₂(10-11)", "rev-vdW-DF2": -0.29, "r²SCAN+rVV10": -0.42, "optB88-vdW": -0.3, "RPBE": -0.37}, {"member": "tetragonal MoSi₂(110)", "rev-vdW-DF2": -0.93, "r²SCAN+rVV10": -1.16, "optB88-vdW": -0.98, "RPBE": -0.91}, {"member": "θ-CuAl₂(001)", "rev-vdW-DF2": -1.17, "r²SCAN+rVV10": -1.34, "optB88-vdW": -1.28, "RPBE": -1.19}, {"member": "θ-CuAl₂(101)", "rev-vdW-DF2": -0.2, "r²SCAN+rVV10": -0.14, "optB88-vdW": -0.3, "RPBE": -0.09}]}, {"quantity": "the barrier, as the rise from the reactants to the highest of them, the top and the products, in eV"}]}